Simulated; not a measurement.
{"formula": "Sm2O3", "space_group": "P-3m1", "property": "orbital make-up of the electronic states", "method": {"name": "r²SCAN, with Löwdin's projections of the states", "program": "our DFT code", "known_error": "In our tests on 61 crystals, our DFT code and VASP agreed within 0.05 eV on a centre and 1 point on a share nine times in ten, but another choice of orbitals often changes a share by 10 to 60% of itself, and typically moves a centre by 0.1 eV, or by 0.3 for an early metal's d and 0.7 for a metal's p."}, "notes": ["Our DFT code projects the states on free atoms' orbitals, made orthogonal by Löwdin's method, and our own script averages over energy, so counts and shares are approximate.", "A shell's centre is the mean energy of the middle 80% of its filled states, over all its element's atoms, and its marks are the means around their 10% and 90% points. Its count includes its share of the bonds, so a formally empty shell has one too.", "What a shell has below the lowest energy that is counted, as in the 2s bands of N, O and F, is left out, so its count can be short.", "Energies are from the valence-band top, and states are counted down to −12 eV. A shell may have gaps between its marks, so its centre is a mean and needn't be a level. Weight in a distant band can pull a mark far out, and the centre too.", "The shares of the highest filled and the lowest empty state are means over any states that are degenerate with them. Those within 0.3 eV can differ, since a flatter band nearby can outweigh that state.", "The rest of the states lies in shells that aren't named, such as most elements' outer s, or in no orbital, as between the atoms. Most metals' empty p shells aren't projected on, so their neighbours' counts and shares take in part of that weight.", "The d shell of Sm is wide enough to take in part of the neighbours' states, so its weight in the filled states can be too high.", "The remaining notes are on the crystal's structure and ground state.", "A real form can lie above another if it is made at high pressure or temperature. DFT can also misrank two forms, as r²SCAN puts rutile above anatase, and hcp Co above bcc.", "Sm is calculated as trivalent, with its 4f electrons held in the core, so their moment and levels are left out. Its PAW file is pslibrary's, regenerated with an added f projector that was set by agreement with VASP.", "Sm's empty 4f level may really lie below the conduction band, and narrow the gap.", "The gap in r²SCAN is usually too narrow, unless a real 4f level lies inside it."], "caution": "The crystal's structure or ground state is in some doubt; see the notes after the results.", "structure": {"cell": {"a": 3.777, "c": 5.941}, "sites": [["Sm", "2d", "1/3", "2/3", 0.2483], ["O", "1a", 0, 0, 0], ["O", "2d", "1/3", "2/3", 0.6456]], "relaxed_in": "r²SCAN", "starting_structure": "a calculated one from the Materials Project"}, "values": {"filled_shells": {"Sm 5d": {"electrons_per_atom": 1.3, "centre_eV": -2.17, "lower_mark_eV": -3.0, "upper_mark_eV": -0.9}, "O 2p": {"electrons_per_atom": 4.9, "centre_eV": -1.51, "lower_mark_eV": -2.8, "upper_mark_eV": -0.4}}, "shares_within_0.3_eV_of_the_valence_band_top_percent": {"O 2p": 94, "Sm 5d": 3, "the rest": 3}, "shares_within_0.3_eV_of_the_conduction_band_bottom_percent": {"Sm 5d": 84, "O 2p": 14, "the rest": 2}, "shares_of_the_highest_filled_state_percent": {"O 2p": 97, "Sm 5d": 1, "the rest": 2}, "shares_of_the_lowest_empty_state_percent": {"Sm 5d": 87, "O 2p": 11, "the rest": 3}}, "ground_state": {"method": "r²SCAN", "program": "our DFT code", "energy_above_hull_meV_per_atom": 18, "magnetic_order_without_4f_moments": "none"}, "notes_on_the_results": {"notes": ["The remaining notes are on the crystal's structure and ground state.", "The crystal lies 18 meV per atom above another structure of this formula, a measured one (COD 1537836) in space group Ia-3."]}, "run_times": {"this_property": ["Our DFT code, r²SCAN single point with density of states (5 atoms, 320 k-points, 2,890-point k-mesh for the density of states): 12 s on 4 vCPUs (AMD EPYC)."]}}